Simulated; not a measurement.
{"formula": "Ti4VN5", "space_group": "C2/m", "property": "relaxed structure and formation energy", "method": {"name": "r²SCAN", "program": "dft", "known_error": "On magnetic metals in our tests, it missed measured formation enthalpies by 0.08 eV per atom and volumes by 2% on average. Its competing phases and elements may have used any of our builds. Put on one zero, their energies agreed within 0.13 meV per atom in nine of ten, but about one magnetic run in fifty ended in another state."}, "notes": ["A learned potential took the relaxation's first steps, and DFT finished it. No distortion of lower symmetry was looked for, except any that an order of spins or orbitals brings, so the crystal may be unstable against one.", "The hull is built from a list of measured and predicted phases of these elements, in the same method. Most of those were relaxed by a learned potential and then loosely by DFT, which in a few left the potential's cell as it was.", "In our tests the cohesive energies of 22 transition metals missed by 0.4 eV per atom on average, and a compound carries its elements' errors in proportion.", "The states at the Fermi level are averaged over about 0.1 eV.", "A label such as Ti1 counts that element's sites, in the structure's order.", "The formation energy is relative to ω-Ti (lower in r²SCAN than its usual form), bcc V and N₂ molecules.", "Our list of phases has no other structure of this formula, so none was compared.", "A non-collinear magnetic order, of which none was calculated, may be lower.", "r²SCAN can give a metal moments that are too large, or that the real one lacks, and can choose the wrong order."], "caution": "Some of these results are doubtful; see the notes after them.", "structure": {"cell": {"a": 9.899, "b": 2.985, "c": 7.311, "beta": 119.56}, "sites": [["Ti", "4i", 0.2041, 0, 0.802], ["Ti", "4i", 0.4029, 0, 0.6045], ["V", "2a", 0, 0, 0], ["N", "2c", 0, 0, 0.5], ["N", "4i", 0.2005, 0, 0.3007], ["N", "4i", 0.3987, 0, 0.1009]], "relaxed_in": "r²SCAN", "before_relaxation": {"source": "a calculated one from the Alexandria database", "space_group": "C2/m", "cell": {"a": 9.911, "b": 2.997, "c": 7.315, "beta": 119.55}, "sites": [["Ti", "4i", 0.2062, 0, 0.804], ["Ti", "4i", 0.4026, 0, 0.608], ["V", "2a", 0, 0, 0], ["N", "2c", 0, 0, 0.5], ["N", "4i", 0.2008, 0, 0.3001], ["N", "4i", 0.4004, 0, 0.1004]]}}, "values": {"formation_energy_eV_per_atom": -1.813, "energy_above_hull_meV_per_atom": 12, "cohesive_energy_eV_per_atom": 6.55, "band_gap_eV": 0.0, "states_at_fermi_level_per_eV_per_atom": 0.35, "unenhanced_sommerfeld_coefficient_mJ_per_K2_per_mol_of_atoms": 0.83, "density_g_per_cm3": 5.52, "volume_Å3_per_atom": 9.4, "magnetic_order": "antiferromagnetic", "kind_of_order_is_decided_in_this_method": true, "net_moment_μB_per_formula_unit": 0.0, "dimensions_of_bonding": 3, "is_polar": false, "nearest_neighbours_Å": {"Ti–N": 2.08, "V–N": 2.11}, "neighbours": {"Ti1": "6 N at 2.08 to 2.13 Å, 3 V (2 at 2.95 and 1 at 3.01 Å) and 9 Ti at 2.96 to 3.01 Å [TiN₆ octahedron]", "Ti2": "6 N (1 at 2.08, 4 at 2.11 and 1 at 2.13 Å), 10 Ti at 2.96 to 3.03 Å and 2 V at 2.96 Å [TiN₆ octahedron]", "V": "6 N (2 at 2.11 and 4 at 2.12 Å), 10 Ti (4 at 2.95, 4 at 2.96 and 2 at 3.01 Å) and 2 V at 2.98 Å [VN₆ octahedron]", "N1": "6 Ti (4 at 2.11 and 2 at 2.13 Å)", "N2": "5 Ti (2 at 2.09, 2 at 2.11 and 1 at 2.13 Å) and 1 V at 2.11 Å", "N3": "4 Ti (2 at 2.08 and 2 at 2.12 Å) and 2 V at 2.12 Å"}, "lowest_mixture_of_other_formulas": [{"formula": "TiN", "space_group": "Fm-3m", "share_of_atoms": 0.8, "formation_energy_eV_per_atom": -1.943, "structure_is_from": "the Materials Project"}, {"formula": "VN", "space_group": "P-6m2", "share_of_atoms": 0.2, "formation_energy_eV_per_atom": -1.355, "structure_is_from": "the Materials Project"}], "energy_above_that_mixture_meV_per_atom": 12}, "notes_on_the_results": {"notes": ["Through its 6 N, Ti1 shares edges with 9 Ti and 3 V, and corners with 4 Ti (Ti–N–Ti 178 to 180°) and 2 V. Through its 6 N, Ti2 shares edges with 10 Ti and 2 V, and corners with 5 Ti (Ti–N–Ti 178 to 180°) and 1 V. Through its 6 N, V shares edges with 10 Ti and 2 V, and corners with 6 Ti.", "The relaxed crystal is itself among the listed phases, one from Alexandria.", "In its magnetic order, a distortion shifts atoms by up to 0.02 Å, which is averaged out in the structure that is given."]}, "run_times": {"relaxation_and_ground_state": ["The learned potential PET-OMat, first guess at the structure, which DFT may not use (10 atoms): 6 s on 4 vCPUs (AMD EPYC).", "r²SCAN single point, 2 runs (10 atoms): 11 s (400 k-points, light settings) and 13 s (108 k-points, spin-polarised) on 4 vCPUs (AMD EPYC).", "r²SCAN single point, 16 runs (spin-polarised): from 8 s (10 atoms, 400 k-points, light settings) to 2.3 min (40 atoms, 320 k-points) on 16 vCPUs (AMD EPYC), summing to 7.6 min.", "r²SCAN relaxation, 7 runs (spin-polarised): from 21 s (10 atoms, 432 k-points, 7 steps) to 2.5 min (40 atoms, 320 k-points, 4 steps) on 16 vCPUs (AMD EPYC), summing to 7.5 min.", "r²SCAN single point with band energies (40 atoms, 320 k-points, bands at 346 k-points, spin-polarised): 4.2 min on 16 vCPUs (AMD EPYC).", "Together these used 5.2 vCPU-hours."]}}